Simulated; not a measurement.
{"formula": "Li2IrO3", "space_group": "C2/m", "property": "relaxed structure and ground state", "method": {"name": "revPBE+D3", "program": "dft", "in_general": "The crystal is relaxed with density functional theory in a plane-wave PAW code, using revPBE+D3, with spin. That is revPBE, a GGA functional, with the D3(BJ) correction for dispersion forces. DFT starts from a learned potential's guess (PET-MAD or PET-OMat) where that lies near the starting structure, and from the starting structure too where the guess goes far. A few collinear magnetic orders are tried wherever a moment survives, and the relaxation keeps the starting symmetry unless such an order lowers it. All this is at 0 K, for perfectly ordered crystals, without zero-point energy, spin–orbit coupling or a Hubbard U.", "caveats": ["The ground state's runs didn't search the filling of the open d or f shell, so a state of lower energy, perhaps with a gap, may have been missed."]}, "values": {"volume_Å3_per_atom": 8.8, "density_g_per_cm3": 7.99, "formation_energy_eV_per_atom": -1.392, "band_gap_eV": 0.0, "magnetic_order": "antiferromagnetic", "net_spin_moment_μB_per_formula_unit": 0.0, "largest_atomic_spin_moment_μB": 0.47}, "structure": {"cell": {"a": 4.938, "b": 8.934, "c": 5.057, "beta": 108.78}, "sites": [["Li", "2a", 0, 0, 0], ["Li", "2d", 0, 0.5, 0.5], ["Li", "4g", 0, 0.3409, 0], ["Ir", "4h", 0, 0.1703, 0.5], ["O", "4i", 0.2322, 0, 0.7303], ["O", "8j", 0.2492, 0.1672, 0.2523]], "relaxed_in": "revPBE+D3", "starting_structure": "a calculated one from the Open Quantum Materials Database", "before_relaxation": {"space_group": "C2/m", "cell": {"a": 5.083, "b": 8.891, "c": 5.096, "beta": 109.39}, "sites": [["Li", "2a", 0, 0, 0], ["Li", "2d", 0, 0.5, 0.5], ["Li", "4g", 0, 0.3411, 0], ["Ir", "4h", 0, 0.1682, 0.5], ["O", "4i", 0.2366, 0, 0.7368], ["O", "8j", 0.2483, 0.1704, 0.2579]]}}, "notes_on_the_results": {"notes": ["Relaxed Li₂IrO₃: space group C2/m, 12 atoms in the primitive cell, 8.80 Å³ per atom, 7.99 g/cm³", "Neighbours: Li1 has 6 O (2 at 2.05 and 4 at 2.09 Å) [LiO₆ octahedron, angles 87 to 93°]. Li2 has 6 O (2 at 2.02 and 4 at 2.08 Å) [LiO₆ octahedron]. Li3 has 6 O (2 at 2.05, 2 at 2.11 and 2 at 2.13 Å) [LiO₆ octahedron, angles 87 to 95°]. Ir has 6 O (2 at 2.02, 2 at 2.03 and 2 at 2.05 Å) [IrO₆ octahedron, angles 83 to 94°]. O1 has 4 Li (1 at 2.02, 1 at 2.05 and 2 at 2.11 Å) and 2 Ir at 2.03 Å. O2 has 2 Ir at 2.02 and 2.05 Å and 4 Li at 2.05 to 2.13 Å. The shortest Li–Li distance is 2.84 Å, Ir–Ir 2.85 Å and Li–Ir 2.90 Å.", "Formation energy: −1.392 eV per atom, from bcc Li (space group Im-3m), fcc Ir (space group Fm-3m) and O₂ molecules.", "Magnetism: undecided, since the lowest states are too close to rank with confidence. One has a net moment of 1.0 μB per formula unit, and the results here are for another, which is antiferromagnetic, with no net moment. Spins are parallel out to 2.85 Å, and opposed in all of the Ir–Ir pairs at 3.04 Å. The moments within atomic spheres, whose radii are about 0.4 of each atom's shortest bond and so grow with it, are Ir ±0.47, O2 ±0.08 μB.", "This is the lowest state found from 14 collinear starts. On the structure relaxed from parallel spins, rougher runs with fewer k-points give the states these energies in meV per Ir, by the share of Ir–Ir pairs that are opposed: none at 2.87 Å, none at 3.02 Å and all at 5.06 Å, −1.6; parallel, 0; this order (none at 2.87 Å, all at 3.02 Å and all at 5.06 Å), +0.7; none at 2.87 Å, all at 3.02 Å and none at 5.06 Å, +0.9. With each relaxed and with the full k-points, this state lies 2.9 meV per Ir below parallel spins. The order that is lowest in the list ends 1.3 meV per Ir above this one. The list leaves out further states, from +11.6 up.", "Band gap (revPBE+D3): none, or under 0.05 eV, as the valence and conduction bands touch or nearly do. The density of states at the Fermi level, averaged over about 0.1 eV, is 0.21 per eV per atom."]}, "run_times": {"this_calculation": ["revPBE+D3 single point, 5 runs (12 atoms): from 4 s (192 k-points, light settings) to 16 s (240 k-points, spin-polarised, light settings) on 4 vCPUs, summing to 52 s.", "revPBE+D3 single point, 14 runs (spin-polarised): from 4 s (24 atoms, 96 k-points, light settings) to 26 s (48 atoms, 60 k-points, light settings) on 16 vCPUs, summing to 2.0 min.", "revPBE+D3 relaxation, 2 runs (spin-polarised, 7 steps): 14 s (24 atoms, 196 k-points) and 19 s (12 atoms, 360 k-points) on 16 vCPUs (AMD EPYC).", "revPBE+D3 single point (12 atoms, 192 k-points, spin-polarised, light settings): 20 s on 4 vCPUs (AMD EPYC).", "revPBE+D3 single point (12 atoms, 192 k-points, spin-polarised, light settings): 35 s on 16 vCPUs (Intel Xeon).", "revPBE+D3 single point with band energies, 2 runs (24 atoms, 432 k-points, spin-polarised): 22 s (bands at 27 k-points) and 24 s (bands at 326 k-points) on 16 vCPUs (AMD EPYC).", "s-dftd3, D3 dispersion energies at several volumes (12 atoms): 1 s on 4 vCPUs (AMD EPYC).", "Together these used 67 vCPU-minutes."]}}